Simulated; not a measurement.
{"formula": "Rb2Te3", "space_group": "Pnma", "property": "point defect", "of": {"defect": "As on Te's site", "site": ["Te", "4c", 0.376, 0.25, 0.1744]}, "method": {"name": "r²SCAN+rVV10 supercell at one k-point, searched from several starting structures in PBEsol, corrected for its size, and set against HSE06's band edges", "program": "VASP 6.6.1, with our DFT code for the band edges and the permittivity, and pydefect 0.10.1 for the correction", "known_error": "Twenty-four acceptors' levels were 0.26 eV from measured ones on average, and mostly too deep; formation energies were 0.5 eV off for Schottky and Frenkel pairs, nearly all in halides, and a like calculation of neutral oxygen vacancies was 0.8 eV off."}, "notes": ["The remaining notes are on the crystal's structure and ground state.", "Without spin–orbit coupling, a narrow gap in r²SCAN+rVV10 of a compound of Sb, Te, Hg or Tl can be too wide as well as too narrow."], "caution": "Some of these results are doubtful; see the notes after them.", "values": {"host_band_gap_eV": 1.39, "stable_charges": [1, 0, -1], "transition_levels": [{"charges": "+1/0", "above_valence_band_eV": 0.11, "below_conduction_band_eV": 1.28}, {"charges": "0/-1", "above_valence_band_eV": 0.99, "below_conduction_band_eV": 0.39}], "formation_energy_with_fermi_level_at_valence_band_top_eV": {"+1": 0.41, "0": 0.52, "-1": 1.51}, "formation_energy_with_fermi_level_in_mid_gap_eV": 0.52, "growth_for_these_energies": {"favours_the_defect": "most", "chemical_potentials_from_elements_at_0_K_eV": {"As": -0.04, "Te": -0.22}, "in_equilibrium_with": ["solid Rb₂AsTe₂ (structure by analogy)"]}, "unpaired_electrons": {"+1": 0, "0": 1, "-1": 0}, "capture_of_a_carrier": {"charge_before": -1, "captures": "hole", "zero_phonon_line_eV": 0.99, "relaxation_energy_eV": 0.26, "mean_phonon_energy_meV": 13, "huang_rhys_factor": 19.4, "classical_barrier_to_nonradiative_capture_eV": 0.53, "emission_peak_if_radiative_eV": 0.74, "emission_width_at_300_K_eV": 0.27}}, "structure": {"cell": {"a": 16.203, "b": 10.618, "c": 4.646}, "sites": [["Rb", "8d", 0.1234, 0.0314, 0.2188], ["Te", "4c", 0.0139, 0.25, 0.7024], ["Te", "4c", 0.2413, 0.25, 0.7822], ["Te", "4c", 0.376, 0.25, 0.1744]], "relaxed_in": "r²SCAN+rVV10", "starting_structure": "a measured one from the Crystallography Open Database"}, "ground_state": {"method": "r²SCAN+rVV10", "program": "our DFT code", "energy_above_hull_meV_per_atom": 0, "magnetic_order": "none"}, "notes_on_the_results": {"notes": ["Charges from +1 to −1 were calculated, in a supercell of 60 atoms whose images lie 10.6 Å apart. There, at one mean-value k-point, away from Γ, VASP relaxed eleven defect structures with PBEsol, and then, with r²SCAN+rVV10, the best at each charge that the defect held. A relaxation stops, often at its first step in the second functional, once it is predicted to gain under 4 meV more in the first or 8 meV in the second, and that gain is counted. One that runs out of steps may have up to 50 meV left. The size correction (after Kumagai and Oba) uses a static permittivity of 5.3 to 17.6 by axis. Of three sites it is on the one that is lowest at a charge of −1, by 0.28 and 0.29 eV in PBEsol. Its other charges were started only there, and on another site its levels may differ.", "Aligned by the mean electrostatic potential, HSE06's valence-band top lies 0.29 eV below r²SCAN+rVV10's, and its conduction-band bottom 0.18 eV above r²SCAN+rVV10's, whose gap is 0.92 eV with the supercell's settings. These values leave out spin–orbit coupling, which hardly changes the ground state's gap. Unless it is said below, a deep level stays put while those edges move, so its depth changes by that edge's shift.", "At a charge of −1, it has 2 Te at 2.70 Å, where Te had 2 Te at 2.84 Å. At a charge of 0, with one unpaired electron and 56% of the atoms' spin on one As, it has 2 Te at 2.61 Å, where Te had 2 Te at 2.84 Å. At a charge of +1, it has 2 Te at 2.59 Å, where Te had 2 Te at 2.84 Å.", "At a charge of −1 the defect can capture a hole from the valence-band top, which frees 0.99 eV. The atoms then move, by 3.9 amu^½ Å in mass-weighted distance, and give 0.26 eV to phonons, so the emission peaks at 0.74 eV. Of that relaxation, 0.09 eV is the correction for the cell's size, mostly for the ions' polarisation beyond it. The motion and its forces are only those within the cell. By the forces that set off that motion, the phonons' mean energy is 13 meV, and so the Huang–Rhys factor is 19. That makes the band 0.14 eV wide at half its height in the cold, and 0.27 eV at 300 K. The two states' parabolas cross 0.53 eV up, which is the classical barrier to capture without light. Any error in HSE06's gap passes into these energies. Stiff modes rule the phonons' mean energy, so the Huang–Rhys factor is a lower bound. In our tests in GaN, this method's emission peaks were 0.15 to 0.9 eV too low.", "The level (+1/0) lies inside r²SCAN's own valence band, and would leave the gap if it moved with that edge to HSE06's. The level (+1/0) lies so near the valence-band top that the charge +1 may not be stable. Only the nearest neighbours are listed, so longer bonds may be left out."]}, "run_times": {"this_property": ["Our DFT code, r²SCAN single point, 2 runs (20 atoms): 14 s (16 k-points) and 23 s (48 k-points) on 4 vCPUs.", "Our DFT code, r²SCAN single point with band energies, 4 runs (20 atoms, 36 k-points): from 42 s (bands at 4 k-points) to 93 s (bands at 19 k-points) on 4 vCPUs, summing to 5.1 min.", "Our DFT code, HSE06 single point with band energies (20 atoms, 10 k-points, bands at 4 k-points): 2.5 min on 32 vCPUs (Intel Xeon).", "Our DFT code, r²SCAN single point with band energies (20 atoms, 30 k-points, bands at 4 k-points): 60 s on 4 vCPUs (Intel Xeon).", "Our DFT code, r²SCAN DFPT Γ-point phonons, permittivity and Born charges with their ground state (20 atoms, 36 k-points, 108-point k-mesh for the density and further k-points of its own for the field's response): 11 min on 16 vCPUs (Intel Xeon).", "pydefect, finite-size charge corrections, 11 runs: 2 to 3 s each on 4 vCPUs (AMD EPYC), summing to 27 s.", "Its runs, timed or not, include those on the perfect crystal, and any on an element, but not those behind its hull of competing phases."]}}